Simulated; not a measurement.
{"formula": "Ta5Ru6Ge", "space_group": "Immm", "property": "Mössbauer parameters", "of": {"nucleus": "99Ru"}, "method": {"name": "r²SCAN", "program": "dft", "known_error": "In our tests its isomer shifts missed 11 measured ones by 0.06 mm/s on average, of a range of 1.9."}, "notes": ["The parameters are for atoms at rest. Velocities are for the γ ray of 89.4 keV. The coupling is eQVzz, for the excited level's tabulated quadrupole moment Q of +231 mb (Stone, IAEA, INDC(NDS)-0833, 2021). A site's number counts its element's sites in the structure's order.", "The isomer shift is against Ru metal, from the density at the nucleus by a straight line that is fitted to the measured shifts of 11 sites. Four of those are complex ions, which we calculated in salts of our own choice. We haven't compared this nucleus's calculated couplings with measured ones.", "Spin–orbit coupling is left out, which can move the gradients at and beside Ta. In our tests it moved some heavy elements' by next to nothing, and Bi's in Bi₂Se₃ by over half.", "Where the asymmetry is near 1, the signs and Vzz's axis say little."], "caution": "Some of these results are doubtful; see the notes after them.", "values": {"sites": {"Ru1": {"isomer_shift_mm_per_s": -0.15, "quadrupole_coupling_mm_per_s": 0.21, "Vzz_1e21_V_per_m2": 2.74, "asymmetry": 0.98}, "Ru2": {"isomer_shift_mm_per_s": -0.1, "quadrupole_coupling_mm_per_s": 0.29, "Vzz_1e21_V_per_m2": 3.69, "asymmetry": 0.33, "Vzz_axis": "at 43° to its shortest bond (to Ge)"}}, "mean_isomer_shift_mm_per_s": -0.12}, "structure": {"cell": {"a": 4.293, "b": 6.711, "c": 12.769}, "sites": [["Ta", "2a", 0, 0, 0], ["Ta", "4i", 0, 0, 0.3267], ["Ta", "4j", 0.5, 0, 0.1515], ["Ru", "4h", 0, 0.2229, 0.5], ["Ru", "8l", 0, 0.2662, 0.1672], ["Ge", "2d", 0.5, 0, 0.5]], "relaxed_in": "r²SCAN", "starting_structure": "a calculated one from the Alexandria database"}, "ground_state": {"method": "r²SCAN", "program": "dft", "energy_above_hull_meV_per_atom": 24, "magnetic_order": "none"}, "notes_on_the_results": {"notes": ["At Ru1 the asymmetry is so near 1 that the quadrupole coupling and Vzz have no sign.", "By Löwdin's projections, Ru1's d orbitals hold 7.40 electrons, and dxy + dx²−y² − (dxz + dyz)/2 − dz² is −0.04, with z along the axis of Vzz; Ru2's d orbitals hold 7.36 electrons, and dxy + dx²−y² − (dxz + dyz)/2 − dz² is −0.01, with z along the axis of Vzz. These counts move charge from anions to cations, so they compare only between sites with like neighbours, and to about 0.03 electron. A positive imbalance makes Vzz more positive, but uneven p orbitals, which aren't counted, often outweigh it."]}, "run_times": {"this_property": ["r²SCAN single point with electric field gradients (12 atoms, 1,080 k-points): 19 s on 16 vCPUs (AMD EPYC).", "r²SCAN single point with electric field gradients (12 atoms, 480 k-points): 32 s on 4 vCPUs (AMD EPYC).", "r²SCAN single point (12 atoms, 480 k-points): 38 s on 4 vCPUs (AMD EPYC).", "Together these used 9.7 vCPU-minutes."]}}